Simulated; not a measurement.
{"formula": "Rb2MnCl4F2", "space_group": "I4/mmm", "property": "electric field gradients and quadrupole couplings", "method": {"name": "r²SCAN+U+rVV10 (U = 1.7 eV on Mn)", "program": "dft", "known_error": "In our tests on 74 crystals, none a known magnet or with a U, 83 quadrupole couplings lay typically 10% from the measured ones, but small ones can be far off, and in four salts with nearly degenerate d orbitals Fe's Mössbauer splittings were mostly 1.6 to 3 times too large."}, "notes": ["The gradients are for atoms at rest. Vzz is the tensor's principal value of largest size. A coupling is the size of eQVzz/h, for the isotope's tabulated quadrupole moment Q (Stone, IAEA, INDC(NDS)-0833, 2021).", "The gradients are those of the magnetic state, whose order, uneven filling of the orbitals or slight distortion can give a site a gradient or an asymmetry that the structure's symmetry forbids. Where it makes a site's atoms differ, the largest is given. An NQR line leaves out the hyperfine field of that order, which would split it.", "The remaining notes are on the crystal's structure and ground state.", "In our tests on five chlorides and bromides, the gap in r²SCAN with a U was up to 1.5 eV too narrow. We have tested no fluoride, whose gap may be several eV too narrow.", "r²SCAN+U+rVV10 can choose the wrong magnetic order, or give one to a crystal that really has none."], "values": {"sites": {"Rb": {"Vzz_1e21_V_per_m2": -1.89, "asymmetry": 0.0, "isotope": "87Rb", "quadrupole_coupling_size_MHz": 6.1, "highest_NQR_line_MHz": 3.05}, "Mn": {"Vzz_1e21_V_per_m2": -4.94, "asymmetry": 0.0, "isotope": "55Mn", "quadrupole_coupling_size_MHz": 39.4, "highest_NQR_line_MHz": 11.8}, "Cl": {"Vzz_1e21_V_per_m2": 18.5, "asymmetry": 0.02, "Vzz_axis": "at right angles to c (towards a neighbouring Mn)", "isotope": "35Cl", "quadrupole_coupling_size_MHz": 36.5, "highest_NQR_line_MHz": 18.2}, "F": {"Vzz_1e21_V_per_m2": 13.0, "asymmetry": 0.0}}}, "structure": {"cell": {"a": 6.729, "c": 9.429}, "sites": [["Rb", "4d", 0, 0.5, 0.25], ["Mn", "2a", 0, 0, 0], ["Cl", "8h", 0.2409, 0.2409, 0], ["F", "4e", 0, 0, 0.1915]], "relaxed_in": "r²SCAN+U+rVV10 (U = 1.7 eV on Mn)", "starting_structure": "a calculated one, made by putting other elements into a structure from the Materials Project or the Crystallography Open Database and relaxing it with the learned potential PET-OMat"}, "ground_state": {"method": "r²SCAN+U+rVV10", "program": "dft", "energy_above_hull_meV_per_atom": 38, "magnetic_order": "antiferromagnetic"}, "notes_on_the_results": {"notes": ["Among the atoms of Cl, Vzz lies along 2 different directions.", "By Löwdin's projections, Cl's p orbital along the axis of Vzz holds 1.62 electrons, and the two across it 1.94 each on average. These counts move charge from anions to cations, so they compare only between sites with like neighbours, and to about 0.03 electron. In our tests such counts followed large changes of a gradient, but not always those of about 10%."]}, "run_times": {"this_property": ["r²SCAN+U+rVV10 single point with electric field gradients (18 atoms, 96 k-points, spin-polarised): 30 s on 16 vCPUs (Intel Xeon).", "r²SCAN+U+rVV10 single point (18 atoms, 96 k-points, spin-polarised): 41 s on 16 vCPUs (Intel Xeon).", "Together these used 19 vCPU-minutes."]}}